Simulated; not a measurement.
{"formula": "Ag3ZrTe4", "space_group": "P-43m", "property": "plasma frequency and Fermi velocity", "method": {"name": "r²SCAN+rVV10", "program": "The DFT code and BoltzTraP2 26.3.1", "known_error": "In our tests on 28 metals, its plasma frequencies missed the measured ones by 13% in the median and were mostly too high, most of all in the magnets Fe and FeSn, at 1.7 and 2.6 times the measured."}, "notes": ["BoltzTraP2 interpolated the bands from 44 irreducible k-points. The sums over the Fermi surface are at 300 K, without spin–orbit coupling. The plasma frequency is Drude's, unscreened. All electrons are taken to have one mean free path λ, which isn't calculated. Correlations that make electrons heavier are left out."], "values": {"plasma_frequency_eV": 2.12, "rms_fermi_velocity_1e5_m_per_s": 2.3, "resistivity_times_mean_free_path_1e-16_ohm_m2": 26.7}, "structure": {"cell": {"a": 6.327}, "sites": [["Ag", "3c", 0, 0.5, 0.5], ["Zr", "1b", 0.5, 0.5, 0.5], ["Te", "4e", 0.2435, 0.2435, 0.2435]], "relaxed_in": "r²SCAN+rVV10", "starting_structure": "a calculated one from the Alexandria database"}, "ground_state": {"method": "r²SCAN+rVV10", "program": "dft", "energy_above_hull_meV_per_atom": 95, "magnetic_order": "none"}, "notes_on_the_results": {"notes": ["On their own k-mesh, these sums have 1.03 states per eV and atom at the Fermi level."]}, "run_times": {"this_property": ["r²SCAN+rVV10 single point with band energies, 2 runs (8 atoms, 256 k-points): 18 s (bands at 28 k-points) and 20 s (bands at 44 k-points) on 4 vCPUs (AMD EPYC).", "r²SCAN+rVV10 single point with band energies (8 atoms, 256 k-points, bands at 320 k-points): 31 s on 16 vCPUs (AMD EPYC).", "BoltzTraP2, band interpolation and Boltzmann transport, 2 runs (8 atoms, 3 bands): 2 s (28 irreducible k-points) and 2 s (44 irreducible k-points) on 4 vCPUs (Intel Xeon).", "Together these used 11 vCPU-minutes."]}}